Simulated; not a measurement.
{"formula": "Ag2GeTeS2", "space_group": "Imm2", "property": "point defect", "of": {"defect": "S on Ge's site"}, "method": {"name": "r²SCAN+rVV10 supercell at one k-point, searched from several starting structures in PBEsol, corrected for its size, and set against HSE06's band edges", "program": "VASP 6.6.1, with our DFT code for the band edges and the permittivity, and pydefect 0.10.1 for the correction"}, "notes": ["The remaining notes are on the crystal's structure and ground state.", "r²SCAN+rVV10 puts Cu's and Ag's filled d levels too high, so such a compound's gap is typically 0.6 to 1.1 eV too narrow, and can close."], "caution": "Some of these results are doubtful; see the notes after them.", "values": {"host_band_gap_eV": 0.98, "stable_charges": [1, 0, -1], "transition_levels": [{"charges": "+1/0", "above_valence_band_eV": 0.04, "below_conduction_band_eV": 0.94}, {"charges": "0/-1", "above_valence_band_eV": 0.83, "below_conduction_band_eV": 0.16}], "formation_energy_with_fermi_level_at_valence_band_top_eV": {"+1": 2.01, "0": 2.05, "-1": 2.88, "-2": 4.07}, "formation_energy_with_fermi_level_in_mid_gap_eV": 2.05, "growth_for_these_energies": {"favours_the_defect": "most", "chemical_potentials_from_elements_at_0_K_eV": {"S": -0.32, "Ge": -0.56}, "in_equilibrium_with": ["the phases into which the crystal would decompose, in its place", "elemental Te", "solid Ag₂Te from the Materials Project", "solid GeS₂ from the Materials Project", "solid Ag₂GeS₃ from our own calculations"]}, "opposite_growth": {"chemical_potentials_from_elements_at_0_K_eV": {"S": -0.6, "Ge": 0.0}, "in_equilibrium_with": ["the phases into which the crystal would decompose, in its place", "elemental Ge", "solid GeS₂ from the Materials Project"], "adds_to_formation_energy_eV": 0.84}, "unpaired_electrons": {"+1": 1, "0": 0, "-1": 1}, "capture_of_a_carrier": {"charge_before": -1, "captures": "hole", "zero_phonon_line_eV": 0.83, "relaxation_energy_eV": 0.12, "mean_phonon_energy_meV": null, "huang_rhys_factor": null, "classical_barrier_to_nonradiative_capture_eV": null, "emission_peak_if_radiative_eV": 0.7, "emission_width_at_300_K_eV": 0.19}}, "structure": {"cell": {"a": 4.113, "b": 11.938, "c": 6.065}, "sites": [["Ag", "4d", 0, 0.3204, 0], ["Ge", "2a", 0, 0, 0.0779], ["Te", "2b", 0, 0.5, 0.3006], ["S", "4d", 0, 0.1577, 0.2643]], "relaxed_in": "r²SCAN+rVV10", "starting_structure": "a calculated one, made by putting other elements into a structure from the Materials Project or the Crystallography Open Database and relaxing it with the learned potential PET-OMat"}, "ground_state": {"method": "r²SCAN+rVV10", "program": "our DFT code", "energy_above_hull_meV_per_atom": 37, "magnetic_order": "none"}, "notes_on_the_results": {"notes": ["Charges from +2 to −2 were calculated, in a supercell of 48 atoms whose images lie 10.2 Å apart. There, at one mean-value k-point, away from Γ, VASP relaxed 19 defect structures with PBEsol, and then, with r²SCAN+rVV10, the best at each charge that the defect held. A relaxation stops, often at its first step in the second functional, once it is predicted to gain under 4 meV more in the first or 8 meV in the second, and that gain is counted. One that runs out of steps may have up to 50 meV left. The size correction (after Kumagai and Oba) uses a static permittivity of 9.9 to 12.3 by axis, from our DFT code's perturbation theory with r²SCAN. That functional gives this crystal a direct gap of only 0.42 eV, so the permittivity is a rough one, from a coarse k-mesh that avoids the points of high symmetry.", "Aligned by the mean electrostatic potential, HSE06's valence-band top lies 0.39 eV below r²SCAN+rVV10's, and its conduction-band bottom 0.20 eV above r²SCAN+rVV10's, whose gap is 0.39 eV with the supercell's settings. These values leave out spin–orbit coupling, which hardly changes the ground state's gap. Unless it is said below, a deep level stays put while those edges move, so its depth changes by that edge's shift.", "At a charge of +1, with one unpaired electron and 58% of the atoms' spin on two Te, it has 2 S at 2.03 Å, where Ge had 2 S at 2.20 Å and 2 Te at 2.66 Å (of which 2 Te are now 2.94 Å away). At a charge of 0, it has 2 S at 2.04 Å, where Ge had 2 S at 2.20 Å and 2 Te at 2.66 Å (of which 2 Te are now 3.08 Å away), and lies 0.3 Å off the site. At a charge of −1, with one unpaired electron and 52% of the atoms' spin on one S and two Te, it has 2 S at 2.06 Å, where Ge had 2 S at 2.20 Å and 2 Te at 2.66 Å (of which 2 Te are now 3.20 Å away), and lies 0.5 Å off the site.", "At a charge of −2 it or the atoms near it can rearrange, but the best such structure that was found misses being stable by 0.21 eV where it comes nearest: it has 2 S at 2.11 Å, where Ge had 2 S at 2.20 Å and 2 Te at 2.66 Å (of which 2 Te are now 3.17 to 3.44 Å away), and lies 1.0 Å off the site.", "These energies put the crystal 37 meV per atom above its competing phases of other formulas, so it is taken as level with them, which narrows the chemical potentials' range or fixes them.", "At a charge of −1 the defect can capture a hole from the valence-band top, which frees 0.83 eV. The atoms then move, by 2.5 amu^½ Å in mass-weighted distance, and give 0.12 eV to phonons, so the emission peaks at 0.70 eV. Of that relaxation, 0.05 eV is the correction for the cell's size, mostly for the ions' polarisation beyond it. The motion and its forces are only those within the cell. They relax too little within the cell for the phonons' energy to be told from noise, but by a classical estimate the band is 0.19 eV wide at half its height at 300 K. As it came, that energy is 22 meV, for a Huang–Rhys factor of 5.7, which is only for information. The two states' parabolas cross 0.99 eV up, which is the classical barrier to capture without light. Any error in HSE06's gap passes into these energies. With so little relaxation the barrier can't be told from noise either. In our tests in GaN, this method's emission peaks were 0.15 to 0.9 eV too low.", "These numbers aren't settled, and are only for information. With the Fermi level at the valence-band top, the formation energy came out at 3.16 eV at a charge of +2.", "The level (+1/0) lies inside r²SCAN's own valence band, and would leave the gap if it moved with that edge to HSE06's. The level (0/−1) lies inside r²SCAN's own conduction band, and would leave the gap if it moved with that edge to HSE06's. The level (+1/0) lies so near the valence-band top that the charge +1 may not be stable. Only the nearest neighbours are listed, so longer bonds may be left out."], "on_the_method": {"known_error": "This sort of defect wasn't checked systematically, but donors' levels deeper than 0.1 eV were 0.4 eV from measured ones on average, and anion vacancies' 0.6 eV; formation energies were 0.5 eV off for Schottky and Frenkel pairs, nearly all in halides, and a like calculation of neutral oxygen vacancies was 0.8 eV off."}}, "run_times": {"this_property": ["Our DFT code, r²SCAN single point, 2 runs (6 atoms): 9 s (64 k-points) and 15 s (240 k-points) on 4 vCPUs (AMD EPYC).", "Our DFT code, r²SCAN single point with band energies, 2 runs (6 atoms, 144 k-points): 9 s (bands at 4 k-points) and 29 s (bands at 162 k-points) on 4 vCPUs (AMD EPYC).", "Our DFT code, HSE06 single point with band energies (6 atoms, 135 k-points, bands at 1 k-point): 70 s on 16 vCPUs (AMD EPYC).", "Our DFT code, HSE06 single point (6 atoms, 135 k-points): 60 s on 16 vCPUs (AMD EPYC).", "Our DFT code, r²SCAN single point with band energies (6 atoms, 135 k-points, bands at 4 k-points): 11 s on 4 vCPUs (Intel Xeon 6975P-C).", "Our DFT code, r²SCAN DFPT permittivity and Born charges with their ground state (6 atoms, 48 k-points): 1.7 min on 4 vCPUs (AMD EPYC).", "Our DFT code, r²SCAN DFPT Γ-point phonons with their ground state (6 atoms, 48 k-points): 5.9 min on 4 vCPUs (AMD EPYC 9R45).", "pydefect, finite-size charge corrections, 18 runs: 2 to 3 s each on 4 vCPUs, summing to 38 s.", "Its runs, timed or not, include those on the perfect crystal, and any on an element, but not those behind its hull of competing phases."]}}